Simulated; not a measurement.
{"material": "amorphous Sc₀.₈Hf₀.₂O₀.₉₇N₀.₄₂ on 4H-SiC", "family": "amorphous insulators on GaN and silicon carbide", "design": {"channel": "4H-SiC", "host": "Sc", "guest": "Hf", "share": 0.2, "nitrogen": 0.3}, "what": "one periodic stack of amorphous Sc₀.₈Hf₀.₂O₀.₉₇N₀.₄₂ and 4H-SiC(0001), with two interfaces", "formula": "Hf9Sc36C120H24N22O51Si120", "method": "Quenched from the melt with the learned potential PET-MAD, and partly relaxed in r²SCAN with the channel's inner planes held. The barriers use this stack's line-up, HSE06 edges for the channel, and dielectric-dependent PBE0 edges for the vibrating glass. The channel is two mirrored halves, whose backs are capped with hydrogen and face each other across a gap.", "check_against_measurements": {"summary": "Barriers for holes were compared with 18 photoemission values from three groups, mostly of simple oxides on GaN. A change of insulator within one group's values was 0.63 eV off, against 1.03 eV for predicting no change, but among the metal oxides alone it was hardly better than predicting no change. Barriers for electrons failed the same check (1.6 eV off, no better than no change), and oxynitrides, the interface's own dipole and the other properties are unchecked.", "properties": {"barrier for holes": {"bar": "missed, with an error in a change of 0.63 eV, where 0.5 was allowed and predicting no change gives 1.03", "least_change_taken_as_resolved": "0.65 eV"}}, "failed": {"barrier for electrons": "an error in a change of 1.63 eV, against a bar of 0.50 and 1.60 for predicting no change"}}, "known_limit": "Against 12 measured cases on GaN and SiC, ten of this method's conduction edges were within about 0.8 eV, as often high as low. MgO's was about 3 eV too low, and that of an oxide of Al and Ti 1.5 eV too high. So a change in the barrier for electrons between insulators was no better than predicting none.", "caveats": ["By our own rule, a cell is partly crystallised if its cations' strongest Bragg peak is over half a perfect crystal's. Glassy ones have 0.15 to 0.4 of it, and some lie between.", "The hybrid's gaps of these glasses can miss those of real films by about 2 eV either way. Silica's is 9.9 eV against a measured 8.9 (Afanas'ev and Stesmans, 2000), and MgO's barriers on GaN are 2.3 eV for holes and 0.1 for electrons, against a measured 1.2 and 2.8 (Supardan and colleagues, 2019)."], "quench_ps": 13.8, "partly_crystallised": false, "strongest_bragg_peak_of_the_cations": 0.284, "barriers_ev": {"electrons": 0.502, "holes": 0.435}, "r2scan_gap_at_one_k_point_ev": 0.81, "largest_force_left_ev_angstrom": 0.043, "structure_from_learned_potential": {"lattice_angstrom": [[9.228, 5.328, 0.0], [-9.228, 5.328, 0.0], [0.0, 0.0, 46.514]], "sites_fractional": [["Si", 0.9996, 0.5038, 0.5887], ["Si", 0.1686, 0.8376, 0.5909], ["Si", 0.0012, 0.0029, 0.589], ["Si", 0.1638, 0.3352, 0.5892], ["Si", 0.3325, 0.6696, 0.5878], ["Si", 0.3346, 0.1714, 0.5899], ["Si", 0.5016, 0.5048, 0.5901], ["Si", 0.6664, 0.8368, 0.5877], ["Si", 0.4995, 0.0051, 0.5883], ["Si", 0.6662, 0.339, 0.5897], ["Si", 0.8343, 0.6734, 0.5903], ["Si", 0.8354, 0.171, 0.5903], ["C", 0.1656, 0.6698, 0.5758], ["C", 0.333, 0.0035, 0.5757], ["C", 0.1671, 0.1703, 0.5756], ["C", 0.3332, 0.5019, 0.5763], ["C", 0.4992, 0.8369, 0.5752], ["C", 0.5003, 0.3379, 0.5758], ["C", 0.6667, 0.6699, 0.5755], ["C", 0.8341, 0.0032, 0.5756], ["C", 0.6678, 0.1716, 0.5761], ["C", 0.8338, 0.5048, 0.5761], ["C", 0.0019, 0.8366, 0.5759], ["C", 0.9998, 0.3377, 0.5755], ["Si", 0.1665, 0.6672, 0.535], ["Si", 0.3328, 0.0007, 0.5353], ["Si", 0.1667, 0.1671, 0.5352], ["Si", 0.3334, 0.5002, 0.5352], ["Si", 0.4995, 0.8336, 0.5346], ["Si", 0.5001, 0.334, 0.5353], ["Si", 0.667, 0.6669, 0.5351], ["Si", 0.8337, 0.0006, 0.5351], ["Si", 0.667, 0.1679, 0.5354], ["Si", 0.8333, 0.5007, 0.5353], ["Si", 0.0004, 0.8338, 0.5355], ["Si", 0.9996, 0.3338, 0.5351], ["C", 0.1667, 0.5, 0.5216], ["C", 0.3333, 0.8333, 0.5216], ["C", 0.1667, 1.0, 0.5216], ["C", 0.3333, 0.3333, 0.5216], ["C", 0.5, 0.6667, 0.5216], ["C", 0.5, 0.1667, 0.5216], ["C", 0.6667, 0.5, 0.5216], ["C", 0.8333, 0.8333, 0.5216], ["C", 0.6667, 1.0, 0.5216], ["C", 0.8333, 0.3333, 0.5216], ["C", 0.0, 0.6667, 0.5216], ["C", 0.0, 0.1667, 0.5216], ["Si", 0.1667, 0.5, 0.4809], ["Si", 0.3333, 0.8333, 0.4809], ["Si", 0.1667, 1.0, 0.4809], ["Si", 0.3333, 0.3333, 0.4809], ["Si", 0.5, 0.6667, 0.4809], ["Si", 0.5, 0.1667, 0.4809], ["Si", 0.6667, 0.5, 0.4809], ["Si", 0.8333, 0.8333, 0.4809], ["Si", 0.6667, 1.0, 0.4809], ["Si", 0.8333, 0.3333, 0.4809], ["Si", 0.0, 0.6667, 0.4809], ["Si", 0.0, 0.1667, 0.4809], ["C", 0.1667, 0.6667, 0.4673], ["C", 0.3333, 0.0, 0.4673], ["C", 0.1667, 0.1667, 0.4673], ["C", 0.3333, 0.5, 0.4673], ["C", 0.5, 0.8333, 0.4673], ["C", 0.5, 0.3333, 0.4673], ["C", 0.6667, 0.6667, 0.4673], ["C", 0.8333, 0.0, 0.4673], ["C", 0.6667, 0.1667, 0.4673], ["C", 0.8333, 0.5, 0.4673], ["C", 0.0, 0.8333, 0.4673], ["C", 0.0, 0.3333, 0.4673], ["Si", 0.1667, 0.6667, 0.4268], ["Si", 0.3333, 0.0, 0.4268], ["Si", 0.1667, 0.1667, 0.4268], ["Si", 0.3333, 0.5, 0.4268], ["Si", 0.5, 0.8333, 0.4268], ["Si", 0.5, 0.3333, 0.4268], ["Si", 0.6667, 0.6667, 0.4268], ["Si", 0.8333, 0.0, 0.4268], ["Si", 0.6667, 0.1667, 0.4268], ["Si", 0.8333, 0.5, 0.4268], ["Si", 0.0, 0.8333, 0.4268], ["Si", 0.0, 0.3333, 0.4268], ["C", 1.0, 0.5, 0.4133], ["C", 0.1667, 0.8333, 0.4133], ["C", 0.0, 0.0, 0.4133], ["C", 0.1667, 0.3333, 0.4133], ["C", 0.3333, 0.6667, 0.4133], ["C", 0.3333, 0.1667, 0.4133], ["C", 0.5, 0.5, 0.4133], ["C", 0.6667, 0.8333, 0.4133], ["C", 0.5, 1.0, 0.4133], ["C", 0.6667, 0.3333, 0.4133], ["C", 0.8333, 0.6667, 0.4133], ["C", 0.8333, 0.1667, 0.4133], ["Si", 1.0, 0.5, 0.3726], ["Si", 0.1667, 0.8333, 0.3726], ["Si", 0.0, 0.0, 0.3726], ["Si", 0.1667, 0.3333, 0.3726], ["Si", 0.3333, 0.6667, 0.3726], ["Si", 0.3333, 0.1667, 0.3726], ["Si", 0.5, 0.5, 0.3726], ["Si", 0.6667, 0.8333, 0.3726], ["Si", 0.5, 1.0, 0.3726], ["Si", 0.6667, 0.3333, 0.3726], ["Si", 0.8333, 0.6667, 0.3726], ["Si", 0.8333, 0.1667, 0.3726], ["C", 0.1667, 0.6667, 0.3591], ["C", 0.3333, 0.0, 0.3591], ["C", 0.1667, 0.1667, 0.3591], ["C", 0.3333, 0.5, 0.3591], ["C", 0.5, 0.8333, 0.3591], ["C", 0.5, 0.3333, 0.3591], ["C", 0.6667, 0.6667, 0.3591], ["C", 0.8333, 0.0, 0.3591], ["C", 0.6667, 0.1667, 0.3591], ["C", 0.8333, 0.5, 0.3591], ["C", 0.0, 0.8333, 0.3591], ["C", 0.0, 0.3333, 0.3591], ["H", 0.1667, 0.6667, 0.3361], ["H", 0.3333, 0.0, 0.3361], ["H", 0.1667, 0.1667, 0.3361], ["H", 0.3333, 0.5, 0.3361], ["H", 0.5, 0.8333, 0.3361], ["H", 0.5, 0.3333, 0.3361], ["H", 0.6667, 0.6667, 0.3361], ["H", 0.8333, 0.0, 0.3361], ["H", 0.6667, 0.1667, 0.3361], ["H", 0.8333, 0.5, 0.3361], ["H", 0.0, 0.8333, 0.3361], ["H", 0.0, 0.3333, 0.3361], ["Si", 0.0017, 0.5037, 0.9987], ["Si", 0.1689, 0.835, 1.0], ["Si", 0.0023, 0.0014, 0.0005], ["Si", 0.1697, 0.3341, 0.0006], ["Si", 0.3347, 0.6698, 0.0005], ["Si", 0.3383, 0.172, 0.9985], ["Si", 0.4998, 0.5, 0.9997], ["Si", 0.6696, 0.8368, 0.9999], ["Si", 0.5034, 0.0051, 0.9983], ["Si", 0.6695, 0.3382, 0.9992], ["Si", 0.8367, 0.6687, 0.9988], ["Si", 0.8305, 0.1645, 0.001], ["C", 0.1683, 0.6689, 0.0134], ["C", 0.3356, 0.0028, 0.0126], ["C", 0.1694, 0.1679, 0.0133], ["C", 0.3345, 0.5024, 0.0135], ["C", 0.5029, 0.8371, 0.013], ["C", 0.5021, 0.3362, 0.0134], ["C", 0.6684, 0.6683, 0.0122], ["C", 0.835, 0.0004, 0.0138], ["C", 0.667, 0.1693, 0.0134], ["C", 0.8358, 0.5034, 0.0131], ["C", 0.0019, 0.8345, 0.0134], ["C", 0.0006, 0.3338, 0.0126], ["Si", 0.1668, 0.6671, 0.054], ["Si", 0.3339, 0.0006, 0.0536], ["Si", 0.1673, 0.1667, 0.054], ["Si", 0.3335, 0.5003, 0.0542], ["Si", 0.5006, 0.8343, 0.0539], ["Si", 0.5003, 0.3337, 0.0539], ["Si", 0.667, 0.6667, 0.0537], ["Si", 0.8335, 0.9999, 0.0544], ["Si", 0.6663, 0.1671, 0.054], ["Si", 0.8337, 0.5007, 0.0537], ["Si", 0.0004, 0.8332, 0.054], ["Si", 1.0, 0.3335, 0.0538], ["C", 0.1667, 0.5, 0.0675], ["C", 0.3333, 0.8333, 0.0675], ["C", 0.1667, 1.0, 0.0675], ["C", 0.3333, 0.3333, 0.0675], ["C", 0.5, 0.6667, 0.0675], ["C", 0.5, 0.1667, 0.0675], ["C", 0.6667, 0.5, 0.0675], ["C", 0.8333, 0.8333, 0.0675], ["C", 0.6667, 1.0, 0.0675], ["C", 0.8333, 0.3333, 0.0675], ["C", 0.0, 0.6667, 0.0675], ["C", 0.0, 0.1667, 0.0675], ["Si", 0.1667, 0.5, 0.1083], ["Si", 0.3333, 0.8333, 0.1083], ["Si", 0.1667, 1.0, 0.1083], ["Si", 0.3333, 0.3333, 0.1083], ["Si", 0.5, 0.6667, 0.1083], ["Si", 0.5, 0.1667, 0.1083], ["Si", 0.6667, 0.5, 0.1083], ["Si", 0.8333, 0.8333, 0.1083], ["Si", 0.6667, 1.0, 0.1083], ["Si", 0.8333, 0.3333, 0.1083], ["Si", 0.0, 0.6667, 0.1083], ["Si", 0.0, 0.1667, 0.1083], ["C", 0.1667, 0.6667, 0.1218], ["C", 0.3333, 0.0, 0.1218], ["C", 0.1667, 0.1667, 0.1218], ["C", 0.3333, 0.5, 0.1218], ["C", 0.5, 0.8333, 0.1218], ["C", 0.5, 0.3333, 0.1218], ["C", 0.6667, 0.6667, 0.1218], ["C", 0.8333, 0.0, 0.1218], ["C", 0.6667, 0.1667, 0.1218], ["C", 0.8333, 0.5, 0.1218], ["C", 0.0, 0.8333, 0.1218], ["C", 0.0, 0.3333, 0.1218], ["Si", 0.1667, 0.6667, 0.1624], ["Si", 0.3333, 0.0, 0.1624], ["Si", 0.1667, 0.1667, 0.1624], ["Si", 0.3333, 0.5, 0.1624], ["Si", 0.5, 0.8333, 0.1624], ["Si", 0.5, 0.3333, 0.1624], ["Si", 0.6667, 0.6667, 0.1624], ["Si", 0.8333, 0.0, 0.1624], ["Si", 0.6667, 0.1667, 0.1624], ["Si", 0.8333, 0.5, 0.1624], ["Si", 0.0, 0.8333, 0.1624], ["Si", 0.0, 0.3333, 0.1624], ["C", 1.0, 0.5, 0.1758], ["C", 0.1667, 0.8333, 0.1758], ["C", 0.0, 0.0, 0.1758], ["C", 0.1667, 0.3333, 0.1758], ["C", 0.3333, 0.6667, 0.1758], ["C", 0.3333, 0.1667, 0.1758], ["C", 0.5, 0.5, 0.1758], ["C", 0.6667, 0.8333, 0.1758], ["C", 0.5, 1.0, 0.1758], ["C", 0.6667, 0.3333, 0.1758], ["C", 0.8333, 0.6667, 0.1758], ["C", 0.8333, 0.1667, 0.1758], ["Si", 1.0, 0.5, 0.2165], ["Si", 0.1667, 0.8333, 0.2165], ["Si", 0.0, 0.0, 0.2165], ["Si", 0.1667, 0.3333, 0.2165], ["Si", 0.3333, 0.6667, 0.2165], ["Si", 0.3333, 0.1667, 0.2165], ["Si", 0.5, 0.5, 0.2165], ["Si", 0.6667, 0.8333, 0.2165], ["Si", 0.5, 1.0, 0.2165], ["Si", 0.6667, 0.3333, 0.2165], ["Si", 0.8333, 0.6667, 0.2165], ["Si", 0.8333, 0.1667, 0.2165], ["C", 0.1667, 0.6667, 0.2301], ["C", 0.3333, 0.0, 0.2301], ["C", 0.1667, 0.1667, 0.2301], ["C", 0.3333, 0.5, 0.2301], ["C", 0.5, 0.8333, 0.2301], ["C", 0.5, 0.3333, 0.2301], ["C", 0.6667, 0.6667, 0.2301], ["C", 0.8333, 0.0, 0.2301], ["C", 0.6667, 0.1667, 0.2301], ["C", 0.8333, 0.5, 0.2301], ["C", 0.0, 0.8333, 0.2301], ["C", 0.0, 0.3333, 0.2301], ["H", 0.1667, 0.6667, 0.2531], ["H", 0.3333, 0.0, 0.2531], ["H", 0.1667, 0.1667, 0.2531], ["H", 0.3333, 0.5, 0.2531], ["H", 0.5, 0.8333, 0.2531], ["H", 0.5, 0.3333, 0.2531], ["H", 0.6667, 0.6667, 0.2531], ["H", 0.8333, 0.0, 0.2531], ["H", 0.6667, 0.1667, 0.2531], ["H", 0.8333, 0.5, 0.2531], ["H", 0.0, 0.8333, 0.2531], ["H", 0.0, 0.3333, 0.2531], ["N", 0.176, 0.8344, 0.6274], ["Sc", 0.9922, 0.846, 0.6527], ["N", 0.0205, 0.3338, 0.9041], ["O", 0.0145, 0.8387, 0.9141], ["O", 0.3368, 0.627, 0.7326], ["O", 0.3501, 0.5137, 0.9121], ["O", 0.32, 0.9905, 0.9143], ["O", 0.6682, 0.3562, 0.625], ["N", 0.3406, 0.1776, 0.6265], ["N", 0.651, 0.6213, 0.8594], ["O", 0.1719, 0.0069, 0.6774], ["N", 0.5078, 0.009, 0.961], ["O", 0.5136, 0.4924, 0.7325], ["Sc", 0.8442, 0.8451, 0.9357], ["Sc", 0.9728, 0.5358, 0.8191], ["Sc", 0.5476, 0.7296, 0.8725], ["O", 0.7069, 0.2113, 0.8517], ["O", 0.657, 0.8395, 0.6232], ["Sc", 0.3212, 0.17, 0.705], ["O", 0.5043, 0.0092, 0.7323], ["O", 0.4846, 0.498, 0.9643], ["Sc", 0.9949, 0.3275, 0.9478], ["O", 0.2434, 0.0197, 0.8576], ["O", 0.5043, 0.0067, 0.6237], ["Sc", 0.1749, 0.1779, 0.6473], ["Sc", 0.6305, 0.5103, 0.8248], ["Sc", 0.75, 0.0656, 0.8349], ["Sc", 0.4921, 0.6277, 0.7611], ["Sc", 0.3308, 0.4998, 0.6962], ["N", 0.8432, 0.003, 0.9103], ["O", 0.663, 0.0064, 0.688], ["Sc", 0.5014, 0.6665, 0.9395], ["Hf", 0.1906, 0.6187, 0.7654], ["O", 0.3252, 0.5759, 0.7924], ["Hf", 0.3444, 0.2239, 0.8698], ["O", 0.3479, 0.8391, 0.6762], ["O", 0.8783, 0.6796, 0.7294], ["Sc", 0.6993, 0.6652, 0.7122], ["O", 0.4279, 0.8556, 0.7796], ["Sc", 0.9102, 0.5098, 0.7146], ["N", 0.832, 0.6804, 0.6268], ["Sc", 0.1673, 0.8672, 0.8862], ["O", 0.1719, 0.3322, 0.9648], ["Hf", 0.0149, 0.1538, 0.888], ["O", 0.0014, 0.9937, 0.965], ["O", 0.1715, 0.6945, 0.9072], ["Sc", 0.6063, 0.223, 0.8147], ["Sc", 0.6597, 0.6929, 0.6511], ["N", 0.3424, 0.1815, 0.9616], ["Sc", 0.6598, 0.1956, 0.7052], ["O", 0.8432, 0.5119, 0.9012], ["Sc", 0.5292, 0.1996, 0.9376], ["Sc", 0.6718, 0.0115, 0.6451], ["O", 0.1692, 0.8337, 0.9637], ["Sc", 0.3296, 0.341, 0.9366], ["O", 0.221, 0.3031, 0.8576], ["O", 0.037, 0.4237, 0.794], ["N", 0.0078, 0.6764, 0.6777], ["O", 0.1747, 0.505, 0.6723], ["Hf", 0.6833, 0.0179, 0.9317], ["O", 0.3435, 0.6816, 0.9649], ["O", 0.1928, 0.1629, 0.9084], ["N", 0.3084, 0.3157, 0.6792], ["Sc", 0.6339, 0.9823, 0.7631], ["Sc", 0.1727, 0.014, 0.9416], ["O", 0.472, 0.1897, 0.7775], ["Hf", 0.8242, 0.5085, 0.6529], ["O", 0.5102, 0.6751, 0.683], ["N", 0.6506, 0.8211, 0.7372], ["O", 0.1503, 0.3278, 0.6243], ["O", 0.9994, 0.5066, 0.6254], ["Sc", 0.844, 0.3388, 0.883], ["N", 0.7257, 0.1327, 0.7946], ["O", 0.5754, 0.8666, 0.8389], ["Sc", 0.8057, 0.9809, 0.7115], ["O", 0.4836, 0.3244, 0.9053], ["Sc", 0.3565, 0.0154, 0.6524], ["O", 0.6697, 0.5262, 0.6752], ["N", 0.841, 0.3582, 0.6789], ["N", 0.3342, 0.6128, 0.8535], ["O", 0.6762, 0.8429, 0.9638], ["Sc", 0.3456, 0.9838, 0.7601], ["Hf", 0.8517, 0.3088, 0.7673], ["Sc", 0.0739, 0.8388, 0.7162], ["O", 0.848, 0.6797, 0.9633], ["O", 0.5833, 0.5541, 0.7872], ["Hf", 0.3494, 0.8395, 0.9374], ["O", 0.1589, 0.7067, 0.8034], ["Hf", 0.1766, 0.6846, 0.6563], ["O", 0.5088, 0.5143, 0.6252], ["Sc", 0.971, 0.6319, 0.9358], ["O", 0.6893, 0.1886, 0.9133], ["N", 0.84, 0.1722, 0.6267], ["Sc", 0.6032, 0.3985, 0.7629], ["Sc", 0.4708, 0.8239, 0.7085], ["O", 0.0288, 0.4682, 0.7411], ["O", 0.6667, 0.6846, 0.9165], ["N", 0.0052, 0.5064, 0.9623], ["Sc", 0.1829, 0.4296, 0.829], ["O", 0.208, 0.0303, 0.737], ["N", 0.8327, 0.8447, 0.6825], ["Sc", 0.492, 0.3452, 0.6544], ["O", 0.1893, 0.7781, 0.7408], ["O", 0.9393, 0.1189, 0.8487], ["Hf", 0.1942, 0.5349, 0.8881], ["O", 0.4968, 0.3063, 0.8393], ["Sc", 0.3764, 0.7548, 0.8199], ["Sc", 0.6646, 0.527, 0.8951], ["O", 0.8177, 0.1421, 0.7384], ["N", 0.7323, 0.3548, 0.7372], ["O", 0.6659, 0.3407, 0.9645], ["N", 0.0363, 0.4731, 0.854], ["O", 0.825, 0.153, 0.9655], ["N", 0.4865, 0.1819, 0.6814], ["Sc", 0.9865, 0.3406, 0.6518], ["N", 0.5032, 0.8324, 0.9131], ["O", 0.0099, 0.0057, 0.6243], ["N", 0.7583, 0.4261, 0.7998]]}, "structure_after_r2scan": {"lattice_angstrom": [[9.228, 5.328, 0.0], [-9.228, 5.328, 0.0], [0.0, 0.0, 46.514]], "sites_fractional": [["Si", 0.9974, 0.4981, 0.5894], ["Si", 0.168, 0.8348, 0.5914], ["Si", 0.9998, 0.9985, 0.5892], ["Si", 0.1612, 0.3303, 0.5895], ["Si", 0.333, 0.6668, 0.5815], ["Si", 0.3342, 0.168, 0.59], ["Si", 0.5025, 0.5015, 0.5903], ["Si", 0.6673, 0.8333, 0.5882], ["Si", 0.4989, 0.0036, 0.5886], ["Si", 0.6652, 0.3351, 0.5898], ["Si", 0.8337, 0.6694, 0.591], ["Si", 0.8345, 0.1666, 0.5907], ["C", 0.1647, 0.6658, 0.5762], ["C", 0.3324, 0.0002, 0.5758], ["C", 0.1662, 0.1672, 0.5758], ["C", 0.3326, 0.4985, 0.5766], ["C", 0.5, 0.8352, 0.5753], ["C", 0.4999, 0.3352, 0.5758], ["C", 0.6663, 0.667, 0.5758], ["C", 0.8333, 0.9997, 0.5757], ["C", 0.6673, 0.1685, 0.5762], ["C", 0.8337, 0.5014, 0.5764], ["C", 0.0013, 0.833, 0.5761], ["C", 0.9988, 0.3343, 0.5757], ["Si", 0.1654, 0.6664, 0.5344], ["Si", 0.3327, 0.0005, 0.5354], ["Si", 0.1662, 0.1662, 0.5354], ["Si", 0.3332, 0.4988, 0.5345], ["Si", 0.5005, 0.8342, 0.534], ["Si", 0.5003, 0.3336, 0.5354], ["Si", 0.6675, 0.6666, 0.5353], ["Si", 0.8339, 0.9999, 0.5353], ["Si", 0.6669, 0.1676, 0.5355], ["Si", 0.8331, 0.4999, 0.5356], ["Si", 0.0004, 0.8335, 0.5357], ["Si", 0.9988, 0.3327, 0.5353], ["C", 0.1667, 0.5, 0.5216], ["C", 0.3333, 0.8333, 0.5216], ["C", 0.1667, 1.0, 0.5216], ["C", 0.3333, 0.3333, 0.5216], ["C", 0.5, 0.6667, 0.5216], ["C", 0.5, 0.1667, 0.5216], ["C", 0.6667, 0.5, 0.5216], ["C", 0.8333, 0.8333, 0.5216], ["C", 0.6667, 1.0, 0.5216], ["C", 0.8333, 0.3333, 0.5216], ["C", 0.0, 0.6667, 0.5216], ["C", 0.0, 0.1667, 0.5216], ["Si", 0.1667, 0.5, 0.4809], ["Si", 0.3333, 0.8333, 0.4809], ["Si", 0.1667, 1.0, 0.4809], ["Si", 0.3333, 0.3333, 0.4809], ["Si", 0.5, 0.6667, 0.4809], ["Si", 0.5, 0.1667, 0.4809], ["Si", 0.6667, 0.5, 0.4809], ["Si", 0.8333, 0.8333, 0.4809], ["Si", 0.6667, 1.0, 0.4809], ["Si", 0.8333, 0.3333, 0.4809], ["Si", 0.0, 0.6667, 0.4809], ["Si", 0.0, 0.1667, 0.4809], ["C", 0.1667, 0.6667, 0.4673], ["C", 0.3333, 0.0, 0.4673], ["C", 0.1667, 0.1667, 0.4673], ["C", 0.3333, 0.5, 0.4673], ["C", 0.5, 0.8333, 0.4673], ["C", 0.5, 0.3333, 0.4673], ["C", 0.6667, 0.6667, 0.4673], ["C", 0.8333, 0.0, 0.4673], ["C", 0.6667, 0.1667, 0.4673], ["C", 0.8333, 0.5, 0.4673], ["C", 0.0, 0.8333, 0.4673], ["C", 0.0, 0.3333, 0.4673], ["Si", 0.1667, 0.6667, 0.4268], ["Si", 0.3333, 0.0, 0.4268], ["Si", 0.1667, 0.1667, 0.4268], ["Si", 0.3333, 0.5, 0.4268], ["Si", 0.5, 0.8333, 0.4268], ["Si", 0.5, 0.3333, 0.4268], ["Si", 0.6667, 0.6667, 0.4268], ["Si", 0.8333, 0.0, 0.4268], ["Si", 0.6667, 0.1667, 0.4268], ["Si", 0.8333, 0.5, 0.4268], ["Si", 0.0, 0.8333, 0.4268], ["Si", 0.0, 0.3333, 0.4268], ["C", 1.0, 0.5, 0.4133], ["C", 0.1667, 0.8333, 0.4133], ["C", 0.0, 0.0, 0.4133], ["C", 0.1667, 0.3333, 0.4133], ["C", 0.3333, 0.6667, 0.4133], ["C", 0.3333, 0.1667, 0.4133], ["C", 0.5, 0.5, 0.4133], ["C", 0.6667, 0.8333, 0.4133], ["C", 0.5, 1.0, 0.4133], ["C", 0.6667, 0.3333, 0.4133], ["C", 0.8333, 0.6667, 0.4133], ["C", 0.8333, 0.1667, 0.4133], ["Si", 1.0, 0.5, 0.3726], ["Si", 0.1667, 0.8333, 0.3726], ["Si", 0.0, 0.0, 0.3726], ["Si", 0.1667, 0.3333, 0.3726], ["Si", 0.3333, 0.6667, 0.3726], ["Si", 0.3333, 0.1667, 0.3726], ["Si", 0.5, 0.5, 0.3726], ["Si", 0.6667, 0.8333, 0.3726], ["Si", 0.5, 1.0, 0.3726], ["Si", 0.6667, 0.3333, 0.3726], ["Si", 0.8333, 0.6667, 0.3726], ["Si", 0.8333, 0.1667, 0.3726], ["C", 0.1667, 0.6667, 0.3591], ["C", 0.3333, 0.0, 0.3591], ["C", 0.1667, 0.1667, 0.3591], ["C", 0.3333, 0.5, 0.3591], ["C", 0.5, 0.8333, 0.3591], ["C", 0.5, 0.3333, 0.3591], ["C", 0.6667, 0.6667, 0.3591], ["C", 0.8333, 0.0, 0.3591], ["C", 0.6667, 0.1667, 0.3591], ["C", 0.8333, 0.5, 0.3591], ["C", 0.0, 0.8333, 0.3591], ["C", 0.0, 0.3333, 0.3591], ["H", 0.1667, 0.6667, 0.3361], ["H", 0.3333, 0.0, 0.3361], ["H", 0.1667, 0.1667, 0.3361], ["H", 0.3333, 0.5, 0.3361], ["H", 0.5, 0.8333, 0.3361], ["H", 0.5, 0.3333, 0.3361], ["H", 0.6667, 0.6667, 0.3361], ["H", 0.8333, 0.0, 0.3361], ["H", 0.6667, 0.1667, 0.3361], ["H", 0.8333, 0.5, 0.3361], ["H", 0.0, 0.8333, 0.3361], ["H", 0.0, 0.3333, 0.3361], ["Si", 0.9997, 0.5005, 0.999], ["Si", 0.1666, 0.8316, 0.0003], ["Si", 1.0, 0.998, 0.0006], ["Si", 0.1673, 0.3309, 0.0008], ["Si", 0.3333, 0.6668, 0.0009], ["Si", 0.3357, 0.1682, 0.999], ["Si", 0.4976, 0.4966, 0.0001], ["Si", 0.6676, 0.8332, 0.0], ["Si", 0.5011, 0.0015, 0.9985], ["Si", 0.6671, 0.3347, 0.9996], ["Si", 0.8347, 0.6654, 0.9991], ["Si", 0.8279, 0.161, 0.0013], ["C", 0.1668, 0.6661, 0.0135], ["C", 0.3336, 0.9996, 0.0128], ["C", 0.167, 0.165, 0.0135], ["C", 0.3324, 0.4994, 0.0137], ["C", 0.5015, 0.8342, 0.0132], ["C", 0.5003, 0.3335, 0.0137], ["C", 0.6665, 0.6653, 0.0124], ["C", 0.8331, 0.9975, 0.0139], ["C", 0.6653, 0.1666, 0.0136], ["C", 0.8338, 0.5003, 0.0132], ["C", 0.0001, 0.8317, 0.0135], ["C", 0.9985, 0.3307, 0.0128], ["Si", 0.1664, 0.6666, 0.054], ["Si", 0.3336, 0.0001, 0.0536], ["Si", 0.1669, 0.1661, 0.054], ["Si", 0.3331, 0.4998, 0.0542], ["Si", 0.5004, 0.8339, 0.0538], ["Si", 0.4999, 0.3332, 0.0539], ["Si", 0.6666, 0.6661, 0.0536], ["Si", 0.8332, 0.9992, 0.0543], ["Si", 0.6658, 0.1665, 0.054], ["Si", 0.8333, 0.5001, 0.0537], ["Si", 0.0001, 0.8328, 0.054], ["Si", 0.9995, 0.333, 0.0538], ["C", 0.1667, 0.5, 0.0675], ["C", 0.3333, 0.8333, 0.0675], ["C", 0.1667, 1.0, 0.0675], ["C", 0.3333, 0.3333, 0.0675], ["C", 0.5, 0.6667, 0.0675], ["C", 0.5, 0.1667, 0.0675], ["C", 0.6667, 0.5, 0.0675], ["C", 0.8333, 0.8333, 0.0675], ["C", 0.6667, 1.0, 0.0675], ["C", 0.8333, 0.3333, 0.0675], ["C", 0.0, 0.6667, 0.0675], ["C", 0.0, 0.1667, 0.0675], ["Si", 0.1667, 0.5, 0.1083], ["Si", 0.3333, 0.8333, 0.1083], ["Si", 0.1667, 1.0, 0.1083], ["Si", 0.3333, 0.3333, 0.1083], ["Si", 0.5, 0.6667, 0.1083], ["Si", 0.5, 0.1667, 0.1083], ["Si", 0.6667, 0.5, 0.1083], ["Si", 0.8333, 0.8333, 0.1083], ["Si", 0.6667, 1.0, 0.1083], ["Si", 0.8333, 0.3333, 0.1083], ["Si", 0.0, 0.6667, 0.1083], ["Si", 0.0, 0.1667, 0.1083], ["C", 0.1667, 0.6667, 0.1218], ["C", 0.3333, 0.0, 0.1218], ["C", 0.1667, 0.1667, 0.1218], ["C", 0.3333, 0.5, 0.1218], ["C", 0.5, 0.8333, 0.1218], ["C", 0.5, 0.3333, 0.1218], ["C", 0.6667, 0.6667, 0.1218], ["C", 0.8333, 0.0, 0.1218], ["C", 0.6667, 0.1667, 0.1218], ["C", 0.8333, 0.5, 0.1218], ["C", 0.0, 0.8333, 0.1218], ["C", 0.0, 0.3333, 0.1218], ["Si", 0.1667, 0.6667, 0.1624], ["Si", 0.3333, 0.0, 0.1624], ["Si", 0.1667, 0.1667, 0.1624], ["Si", 0.3333, 0.5, 0.1624], ["Si", 0.5, 0.8333, 0.1624], ["Si", 0.5, 0.3333, 0.1624], ["Si", 0.6667, 0.6667, 0.1624], ["Si", 0.8333, 0.0, 0.1624], ["Si", 0.6667, 0.1667, 0.1624], ["Si", 0.8333, 0.5, 0.1624], ["Si", 0.0, 0.8333, 0.1624], ["Si", 0.0, 0.3333, 0.1624], ["C", 1.0, 0.5, 0.1758], ["C", 0.1667, 0.8333, 0.1758], ["C", 0.0, 0.0, 0.1758], ["C", 0.1667, 0.3333, 0.1758], ["C", 0.3333, 0.6667, 0.1758], ["C", 0.3333, 0.1667, 0.1758], ["C", 0.5, 0.5, 0.1758], ["C", 0.6667, 0.8333, 0.1758], ["C", 0.5, 1.0, 0.1758], ["C", 0.6667, 0.3333, 0.1758], ["C", 0.8333, 0.6667, 0.1758], ["C", 0.8333, 0.1667, 0.1758], ["Si", 1.0, 0.5, 0.2165], ["Si", 0.1667, 0.8333, 0.2165], ["Si", 0.0, 0.0, 0.2165], ["Si", 0.1667, 0.3333, 0.2165], ["Si", 0.3333, 0.6667, 0.2165], ["Si", 0.3333, 0.1667, 0.2165], ["Si", 0.5, 0.5, 0.2165], ["Si", 0.6667, 0.8333, 0.2165], ["Si", 0.5, 1.0, 0.2165], ["Si", 0.6667, 0.3333, 0.2165], ["Si", 0.8333, 0.6667, 0.2165], ["Si", 0.8333, 0.1667, 0.2165], ["C", 0.1667, 0.6667, 0.2301], ["C", 0.3333, 0.0, 0.2301], ["C", 0.1667, 0.1667, 0.2301], ["C", 0.3333, 0.5, 0.2301], ["C", 0.5, 0.8333, 0.2301], ["C", 0.5, 0.3333, 0.2301], ["C", 0.6667, 0.6667, 0.2301], ["C", 0.8333, 0.0, 0.2301], ["C", 0.6667, 0.1667, 0.2301], ["C", 0.8333, 0.5, 0.2301], ["C", 0.0, 0.8333, 0.2301], ["C", 0.0, 0.3333, 0.2301], ["H", 0.1667, 0.6667, 0.2531], ["H", 0.3333, 0.0, 0.2531], ["H", 0.1667, 0.1667, 0.2531], ["H", 0.3333, 0.5, 0.2531], ["H", 0.5, 0.8333, 0.2531], ["H", 0.5, 0.3333, 0.2531], ["H", 0.6667, 0.6667, 0.2531], ["H", 0.8333, 0.0, 0.2531], ["H", 0.6667, 0.1667, 0.2531], ["H", 0.8333, 0.5, 0.2531], ["H", 0.0, 0.8333, 0.2531], ["H", 0.0, 0.3333, 0.2531], ["N", 0.1741, 0.8229, 0.6277], ["Sc", 0.9866, 0.8388, 0.6533], ["N", 0.0152, 0.326, 0.9043], ["O", 0.0098, 0.8308, 0.9144], ["O", 0.3289, 0.6173, 0.7323], ["O", 0.3421, 0.5067, 0.9128], ["O", 0.3147, 0.9829, 0.9144], ["O", 0.665, 0.3482, 0.6251], ["N", 0.3387, 0.1699, 0.6265], ["N", 0.6456, 0.612, 0.859], ["O", 0.1674, 0.9993, 0.6766], ["N", 0.5041, 0.003, 0.9612], ["O", 0.4986, 0.4773, 0.7314], ["Sc", 0.8399, 0.8372, 0.9357], ["Sc", 0.9631, 0.5231, 0.8194], ["Sc", 0.5407, 0.7198, 0.8729], ["O", 0.6966, 0.1964, 0.8519], ["O", 0.6534, 0.8341, 0.6235], ["Sc", 0.3135, 0.1569, 0.7047], ["O", 0.4966, 0.9961, 0.7321], ["O", 0.4804, 0.4926, 0.9648], ["Sc", 0.9896, 0.3202, 0.9479], ["O", 0.2321, 0.012, 0.8585], ["O", 0.5025, 0.9993, 0.6239], ["Sc", 0.1722, 0.1697, 0.6467], ["Sc", 0.6175, 0.4968, 0.8245], ["Sc", 0.7428, 0.0539, 0.835], ["Sc", 0.4814, 0.6127, 0.7608], ["Sc", 0.3293, 0.4891, 0.6971], ["N", 0.8411, 0.998, 0.9109], ["O", 0.6586, 0.9948, 0.6881], ["Sc", 0.4981, 0.6601, 0.9396], ["Hf", 0.1836, 0.6063, 0.7662], ["O", 0.317, 0.5595, 0.7925], ["Hf", 0.337, 0.2152, 0.8707], ["O", 0.3402, 0.8316, 0.677], ["O", 0.8677, 0.6633, 0.7303], ["Sc", 0.6912, 0.6497, 0.7124], ["O", 0.4159, 0.8373, 0.7788], ["Sc", 0.9059, 0.497, 0.7156], ["N", 0.8282, 0.6716, 0.6275], ["Sc", 0.1611, 0.8566, 0.8865], ["O", 0.167, 0.3265, 0.9651], ["Hf", 0.0103, 0.1466, 0.8881], ["O", 0.9983, 0.988, 0.9652], ["O", 0.1655, 0.6853, 0.908], ["Sc", 0.5956, 0.2091, 0.8154], ["Sc", 0.6549, 0.6848, 0.6513], ["N", 0.3382, 0.1748, 0.9621], ["Sc", 0.654, 0.183, 0.7053], ["O", 0.8355, 0.5003, 0.9019], ["Sc", 0.5256, 0.1942, 0.9379], ["Sc", 0.6695, 0.0066, 0.6455], ["O", 0.1666, 0.8288, 0.9641], ["Sc", 0.3244, 0.3345, 0.9374], ["O", 0.2155, 0.2965, 0.8587], ["O", 0.0259, 0.408, 0.7951], ["N", 0.0023, 0.6675, 0.6788], ["O", 0.172, 0.4982, 0.6729], ["Hf", 0.6798, 0.012, 0.9318], ["O", 0.342, 0.6779, 0.9653], ["O", 0.1867, 0.1572, 0.9094], ["N", 0.3008, 0.3036, 0.6791], ["Sc", 0.6226, 0.9674, 0.7632], ["Sc", 0.1684, 0.007, 0.9416], ["O", 0.4614, 0.1729, 0.7778], ["Hf", 0.8185, 0.4977, 0.6532], ["O", 0.5059, 0.6647, 0.6828], ["N", 0.6422, 0.8068, 0.737], ["O", 0.1509, 0.3247, 0.6245], ["O", 0.9996, 0.501, 0.626], ["Sc", 0.8368, 0.3279, 0.883], ["N", 0.7132, 0.1174, 0.7948], ["O", 0.5677, 0.855, 0.8392], ["Sc", 0.7998, 0.9686, 0.7122], ["O", 0.4779, 0.3174, 0.9059], ["Sc", 0.3516, 0.006, 0.6523], ["O", 0.6646, 0.515, 0.6752], ["N", 0.838, 0.3485, 0.6792], ["N", 0.3261, 0.6025, 0.8539], ["O", 0.6734, 0.8367, 0.9639], ["Sc", 0.3368, 0.97, 0.7597], ["Hf", 0.8441, 0.293, 0.7679], ["Sc", 0.0626, 0.8245, 0.7168], ["O", 0.8449, 0.6738, 0.9636], ["O", 0.5745, 0.5389, 0.7862], ["Hf", 0.3448, 0.8328, 0.9378], ["O", 0.154, 0.6909, 0.8045], ["Hf", 0.1684, 0.6748, 0.6578], ["O", 0.5044, 0.5077, 0.6253], ["Sc", 0.9652, 0.6232, 0.936], ["O", 0.6856, 0.1824, 0.9137], ["N", 0.839, 0.1665, 0.627], ["Sc", 0.5939, 0.3815, 0.7631], ["Sc", 0.4654, 0.8121, 0.7081], ["O", 0.0221, 0.4521, 0.7421], ["O", 0.6618, 0.6746, 0.9163], ["N", 0.0022, 0.5002, 0.9625], ["Sc", 0.1694, 0.415, 0.8297], ["O", 0.2007, 0.0176, 0.7366], ["N", 0.8285, 0.8319, 0.6832], ["Sc", 0.4883, 0.3365, 0.6544], ["O", 0.1734, 0.7618, 0.742], ["O", 0.9359, 0.1213, 0.8486], ["Hf", 0.1878, 0.5262, 0.8887], ["O", 0.4893, 0.295, 0.8401], ["Sc", 0.3708, 0.7398, 0.8198], ["Sc", 0.6586, 0.5167, 0.8949], ["O", 0.8114, 0.1262, 0.7394], ["N", 0.7252, 0.3389, 0.7377], ["O", 0.6615, 0.3344, 0.9649], ["N", 0.0279, 0.4631, 0.8545], ["O", 0.8208, 0.1477, 0.9659], ["N", 0.4818, 0.1718, 0.6814], ["Sc", 0.986, 0.3336, 0.6526], ["N", 0.4992, 0.8256, 0.9135], ["O", 0.0061, 0.9974, 0.6245], ["N", 0.7459, 0.4113, 0.8002]]}, "definitions": "The barrier for holes is the channel's valence edge less the insulator's, and that for electrons is the insulator's conduction edge less the channel's. By our own rule, the glass's valence edge passes over one filled level for every 20 anions, which in oxides usually puts it 0.2 to 0.7 eV under the highest, and with nitrogen can put it further. Its conduction edge passes over up to as many empty levels that are spread over fewer than ten atoms.", "run_times": ["r²SCAN and HSE06 on the channel's crystal (8 atoms): 8 s on 16 vCPUs (Intel Xeon).", "melt, quench and vibrations of the glass with PET-MAD, 6 runs (108 atoms): 2,408 to 2,634 s each on 4 vCPUs (AMD EPYC).", "r²SCAN relaxation of the glass in the DFT code, 6 runs (108 atoms): 141 to 723 s each on 16 vCPUs (AMD EPYC, Intel Xeon).", "levels of the glass in the DFT code, once with HSE06 and twice with dielectric-dependent PBE0, 6 runs (108 atoms): 315 to 1,422 s each on 16 vCPUs (AMD EPYC, Intel Xeon).", "melt and quench of the insulator on the channel with PET-MAD, 10 runs (286 atoms): 1,500 to 2,604 s each on 16 vCPUs (AMD EPYC).", "r²SCAN relaxation of the stack in the DFT code, 10 runs (382 atoms): 247 to 513 s each on 16 vCPUs (AMD EPYC, Intel Xeon)."]}